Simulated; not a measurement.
{"series": "Al(N(CH3)2)(EtCp)* → Al(N(CH3)2)* + (EtCp)* (EtCp is ethylcyclopentadienyl, C7H9), on the clean faces of conductors", "what_changes": "the face", "about": "These values are gathered from the members' own records, and the series may have further members that aren't given here. A pair of members is compared in the methods that have both. The methods disagree on it if two put it in opposite orders, each by more than any stated margin, and it's otherwise too close to tell if one is within that margin. Signs are counted likewise. A percentage is null where the mean size is within the margin. Agreement between methods doesn't show that they're right.", "quantities": [{"quantity": "the reaction's energy, in eV", "methods_and_checks": ["Plane-wave PAW DFT. rev-vdW-DF2 made the structures and vibrations, from starts that learned potentials proposed, and r²SCAN+rVV10, optB88-vdW and RPBE are single points on those structures. optB88-vdW is close kin to rev-vdW-DF2, so their agreement shows little, and RPBE has no dispersion, so it binds large fragments too weakly. A star marks what is adsorbed. Each fragment is alone in its cell on a clean face, where a film that grows is crowded and rough. Energies are electronic, with no zero-point energy unless they say so. Against 9 binding energies of H, O and small molecules on Ru, Rh and Ir, derived from measurements, the mean absolute error was 0.33 eV (29% of the mean size) in rev-vdW-DF2, 0.49 (43%) in r²SCAN+rVV10, 0.33 (29%) in optB88-vdW and 0.29 (25%) in RPBE. In rev-vdW-DF2, all of them were too strong. RPBE's error is mostly that of NH₃ and two alkanes, which it binds too weakly or not at all. In rev-vdW-DF2, 7 differences between them of over 0.2 eV (0.61 on average) were 25% off, and 100% had the right sign. So rev-vdW-DF2 missed our pass mark (0.2 eV and 25%, with differences under 50% off and 85% right in sign). Trends between faces are barely tested. No measured case had a halogen, a precursor or a large ligand, or was on Mo or a compound. In all 26 whole reactions that were checked against tabulated enthalpies (of metal halides, carbonyls and RuO₄), all four methods put the way from the gaseous precursor to the film too far uphill, by a mean 1.6 to 1.9 eV a molecule (47% to 57% of the mean size). Their spread doesn't show this error, and how it's shared among the steps is unknown."], "members": [{"member": "CoAl(110)", "note": "Al(N(CH3)2)(EtCp)* had the program's warning on its electronic state: unconfirmed nonmagnetic state. Al(N(CH3)2)(EtCp)* has a ring that lies on the slab, and holds its Al by only one carbon, so it's well on the way to splitting.", "rev-vdW-DF2": 0.01, "r²SCAN+rVV10": 0.11, "optB88-vdW": -0.04, "RPBE": -0.29}, {"member": "IrAl(110)", "note": "Al(N(CH3)2)(EtCp)* has a ring that lies on the slab, and holds its Al by only one carbon, so it's well on the way to splitting.", "rev-vdW-DF2": -0.07, "r²SCAN+rVV10": 0.05, "optB88-vdW": -0.14, "RPBE": -0.31}, {"member": "NiAl(100)", "note": "Al(N(CH3)2)(EtCp)* has a ring that lies on the slab, and holds its Al by only one carbon, so it's well on the way to splitting.", "rev-vdW-DF2": -0.49, "r²SCAN+rVV10": -0.54, "optB88-vdW": -0.45, "RPBE": -0.75}, {"member": "NiAl(110)", "rev-vdW-DF2": 0.69, "r²SCAN+rVV10": 0.54, "optB88-vdW": 0.9, "RPBE": 0.64}, {"member": "Ni₂Al₃(10-11)", "rev-vdW-DF2": -0.3, "r²SCAN+rVV10": -0.26, "optB88-vdW": -0.28, "RPBE": -0.26}, {"member": "RuAl(100)", "rev-vdW-DF2": 0.14, "r²SCAN+rVV10": 0.46, "optB88-vdW": 0.17, "RPBE": 0.05}, {"member": "RuAl(110)", "note": "Al(N(CH3)2)(EtCp)* has a ring that lies on the slab, and holds its Al by only one carbon, so it's well on the way to splitting.", "rev-vdW-DF2": -0.2, "r²SCAN+rVV10": -0.34, "optB88-vdW": -0.15, "RPBE": -0.81}], "agreement": {"margin": 0.05, "all methods but RPBE": {"on_each_member's_sign": {"agree": 5, "disagree": 0, "too_close_to_tell": 2}, "on_each_pair's_order": {"agree": 19, "disagree": 1, "too_close_to_tell": 1}}, "all methods": {"on_each_member's_sign": {"agree": 4, "disagree": 1, "too_close_to_tell": 2}, "on_each_pair's_order": {"agree": 15, "disagree": 2, "too_close_to_tell": 4}}, "r²SCAN+rVV10 against rev-vdW-DF2": {"on_each_member's_sign": {"agree": 5, "disagree": 0, "too_close_to_tell": 2}, "on_each_pair's_order": {"agree": 20, "disagree": 1}, "mean_difference": 0.0343, "mean_absolute_difference_as_percent_of_the_mean_size": 48.4, "mean_absolute_difference_in_changes_between_members_as_percent_of_their_mean_size": 44.9}, "optB88-vdW against rev-vdW-DF2": {"on_each_member's_sign": {"agree": 6, "disagree": 0, "too_close_to_tell": 1}, "on_each_pair's_order": {"agree": 20, "disagree": 0, "too_close_to_tell": 1}, "mean_difference": 0.0329, "mean_absolute_difference_as_percent_of_the_mean_size": 24.7, "mean_absolute_difference_in_changes_between_members_as_percent_of_their_mean_size": 22.9}, "RPBE against rev-vdW-DF2": {"on_each_member's_sign": {"agree": 5, "disagree": 0, "too_close_to_tell": 2}, "on_each_pair's_order": {"agree": 16, "disagree": 2, "too_close_to_tell": 3}, "mean_difference": -0.216, "mean_absolute_difference_as_percent_of_the_mean_size": 83.7, "mean_absolute_difference_in_changes_between_members_as_percent_of_their_mean_size": 56.6}}}, {"quantity": "the barrier, as the rise from the reactants to the highest of them, the top and the products, in eV", "methods_and_checks": ["Plane-wave PAW DFT. rev-vdW-DF2 made the structures and vibrations, from starts that learned potentials proposed, and r²SCAN+rVV10, optB88-vdW and RPBE are single points on those structures. optB88-vdW is close kin to rev-vdW-DF2, so their agreement shows little, and RPBE has no dispersion, so it binds large fragments too weakly. A star marks what is adsorbed. Each fragment is alone in its cell on a clean face, where a film that grows is crowded and rough. Energies are electronic, with no zero-point energy unless they say so. Against 15 barriers of small molecules on Ru, Rh, Ir and NiAl, derived from measurements (three are those of functionals that match molecular beams, one of them RPBE), the mean absolute error was 0.41 eV (46% of the mean size) in rev-vdW-DF2, 0.50 (55%) in r²SCAN+rVV10, 0.35 (39%) in optB88-vdW and 0.16 (18%) in RPBE. On average rev-vdW-DF2 put the 7 from the gas 0.56 eV (77%) too low, the 5 splittings on the surface 0.29 eV (31%) too low and the 3 recombinations 0.28 eV (22%) too high. In rev-vdW-DF2, 29 differences between them of over 0.2 eV (0.87 on average) were 58% off, and 86% had the right sign. So rev-vdW-DF2 missed our pass mark (0.2 eV and 25%, with differences under 50% off and 85% right in sign). RPBE met it. Trends between faces are barely tested. No measured case had a halogen, a precursor or a large ligand, or was on Mo or a silicide. In all 26 whole reactions that were checked against tabulated enthalpies (of metal halides, carbonyls and RuO₄), all four methods put the way from the gaseous precursor to the film too far uphill, by a mean 1.6 to 1.9 eV a molecule (47% to 57% of the mean size). Their spread doesn't show this error, and how it's shared among the steps is unknown."], "members": [{"member": "CoAl(110)", "note": "Al(N(CH3)2)(EtCp)* had the program's warning on its electronic state: unconfirmed nonmagnetic state. Al(N(CH3)2)(EtCp)* has a ring that lies on the slab, and holds its Al by only one carbon, so it's well on the way to splitting. The top had the program's warning on its electronic state: unconfirmed nonmagnetic state.", "r²SCAN+rVV10": 0.77, "optB88-vdW": 0.46, "RPBE": 0.39}, {"member": "IrAl(110)", "note": "Al(N(CH3)2)(EtCp)* has a ring that lies on the slab, and holds its Al by only one carbon, so it's well on the way to splitting.", "rev-vdW-DF2": 0.41, "r²SCAN+rVV10": 0.48, "optB88-vdW": 0.35, "RPBE": 0.39}, {"member": "NiAl(100)", "note": "On the lowest proposed path DFT found no saddle, and its start relaxed straight to the products. Al(N(CH3)2)(EtCp)* has a ring that lies on the slab, and holds its Al by only one carbon, so it's well on the way to splitting. ", "optB88-vdW": 0.84, "RPBE": 0.43}, {"member": "NiAl(110)", "note": "In DFT a rough band between a minimum of the reactants and one of the products showed no saddle above both, so the top is the highest minimum on it.", "rev-vdW-DF2": 0.96, "r²SCAN+rVV10": 0.92, "optB88-vdW": 1.06, "RPBE": 0.97}, {"member": "Ni₂Al₃(10-11)", "rev-vdW-DF2": 0.39, "r²SCAN+rVV10": 0.46, "optB88-vdW": 0.47, "RPBE": 0.57}, {"member": "RuAl(100)", "rev-vdW-DF2": 0.57, "r²SCAN+rVV10": 0.74, "optB88-vdW": 0.61, "RPBE": 0.69}, {"member": "RuAl(110)", "note": "On the lowest proposed path DFT found no saddle, and its start relaxed straight to the products. Al(N(CH3)2)(EtCp)* has a ring that lies on the slab, and holds its Al by only one carbon, so it's well on the way to splitting. ", "rev-vdW-DF2": 0.29, "r²SCAN+rVV10": 0.16, "optB88-vdW": 0.29, "RPBE": 0.0}]}]}